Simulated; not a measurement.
{"series": "Defects on Si's site in ordered SiGe, at a charge of +1, as scatterers of heat", "what_changes": "the guest", "about": "These values are gathered from the members' own records, and the series may have further members that aren't given here. A pair of members is compared in the methods that have both. The methods disagree on it if two put it in opposite orders, each by more than any stated margin, and it's otherwise too close to tell if one is within that margin. Signs are counted likewise. A percentage is null where the mean size is within the margin. Agreement between methods doesn't show that they're right.", "quantities": [{"quantity": "the thermal resistivity that 1e20 defects per cm³ add at 300 K, in m K/kW", "methods_and_checks": ["Each value is from VASP's force constants in that method, our T-matrix for one defect, and phono3py's Boltzmann equation, with our own sum over the three lowest branches. HSE06 and PBEsol take part of their force constants from r²SCAN, so the three aren't independent. Scattering by free carriers is left out, and for dopants that give them the measured added resistivity is typically four times r²SCAN's. For other impurities r²SCAN's is typically off by a factor of 1.6, either way. Both missed our pass mark of 1.5. Defects nearly always lower the conductivity, so the tally of signs says little here."], "members": [{"member": "P", "r²SCAN": 0.759, "HSE06": 0.751, "PBEsol": 0.864}, {"member": "Y", "note": "It's rough in r²SCAN and HSE06, for a reason that its own record gives. In r²SCAN the guest has moved 0.9 Å off the site of the Si that it replaces, so it isn't a plain substitution.", "r²SCAN": 22.9, "HSE06": 22.3}, {"member": "Sb", "r²SCAN": 10.5, "HSE06": 9.71, "PBEsol": 10.8}, {"member": "Er", "note": "It's rough in r²SCAN and HSE06, for a reason that its own record gives. In r²SCAN the guest has moved 0.8 Å off the site of the Si that it replaces, so it isn't a plain substitution.", "r²SCAN": 27.1, "HSE06": 25.8}, {"member": "Ta", "r²SCAN": 21.9, "HSE06": 20.8, "PBEsol": 24.5}, {"member": "Ir", "r²SCAN": 16.6, "HSE06": 15.4, "PBEsol": 17.4}, {"member": "Au", "note": "It's rough in r²SCAN, for a reason that its own record gives.", "r²SCAN": 39.5}, {"member": "Bi", "r²SCAN": 16.6, "HSE06": 15.4, "PBEsol": 16.7}], "agreement": {"all methods": {"on_each_member's_sign": {"agree": 7, "disagree": 0}, "on_each_pair's_order": {"agree": 20, "disagree": 0, "too_close_to_tell": 1}}, "HSE06 against r²SCAN": {"on_each_member's_sign": {"agree": 7, "disagree": 0}, "on_each_pair's_order": {"agree": 20, "disagree": 0, "too_close_to_tell": 1}, "mean_difference": -0.885, "mean_absolute_difference_as_percent_of_the_mean_size": 5.3, "mean_absolute_difference_in_changes_between_members_as_percent_of_their_mean_size": 5.0}, "PBEsol against r²SCAN": {"on_each_member's_sign": {"agree": 5, "disagree": 0}, "on_each_pair's_order": {"agree": 9, "disagree": 0, "too_close_to_tell": 1}, "mean_difference": 0.781, "mean_absolute_difference_as_percent_of_the_mean_size": 5.9, "mean_absolute_difference_in_changes_between_members_as_percent_of_their_mean_size": 11.8}}}, {"quantity": "the fall in the conductivity, as a mean over directions, at 300 K with 1e20 defects per cm³, in per cent", "methods_and_checks": ["Each value is from VASP's force constants in that method, our T-matrix for one defect, and phono3py's Boltzmann equation, with our own sum over the three lowest branches. HSE06 and PBEsol take part of their force constants from r²SCAN, so the three aren't independent. Scattering by free carriers is left out, and for dopants that give them the measured added resistivity is typically four times r²SCAN's. For other impurities r²SCAN's is typically off by a factor of 1.6, either way. Both missed our pass mark of 1.5. Defects nearly always lower the conductivity, so the tally of signs says little here."], "members": [{"member": "P", "r²SCAN": 8.9, "HSE06": 9.1, "PBEsol": 8.5}, {"member": "Y", "note": "It's rough in r²SCAN and HSE06, for a reason that its own record gives. In r²SCAN the guest has moved 0.9 Å off the site of the Si that it replaces, so it isn't a plain substitution.", "r²SCAN": 74.5, "HSE06": 74.8}, {"member": "Sb", "r²SCAN": 57.4, "HSE06": 56.4, "PBEsol": 53.7}, {"member": "Er", "note": "It's rough in r²SCAN and HSE06, for a reason that its own record gives. In r²SCAN the guest has moved 0.8 Å off the site of the Si that it replaces, so it isn't a plain substitution.", "r²SCAN": 77.6, "HSE06": 77.5}, {"member": "Ta", "r²SCAN": 73.7, "HSE06": 73.5, "PBEsol": 72.5}, {"member": "Ir", "r²SCAN": 67.9, "HSE06": 67.2, "PBEsol": 65.1}, {"member": "Au", "note": "It's rough in r²SCAN, for a reason that its own record gives.", "r²SCAN": 83.5}, {"member": "Bi", "r²SCAN": 68.0, "HSE06": 67.3, "PBEsol": 64.1}], "agreement": {"margin": 1.0, "all methods": {"on_each_member's_sign": {"agree": 7, "disagree": 0}, "on_each_pair's_order": {"agree": 19, "disagree": 0, "too_close_to_tell": 2}}, "HSE06 against r²SCAN": {"on_each_member's_sign": {"agree": 7, "disagree": 0}, "on_each_pair's_order": {"agree": 19, "disagree": 0, "too_close_to_tell": 2}, "mean_difference": -0.314, "mean_absolute_difference_as_percent_of_the_mean_size": 0.7, "mean_absolute_difference_in_changes_between_members_as_percent_of_their_mean_size": 2.6}, "PBEsol against r²SCAN": {"on_each_member's_sign": {"agree": 5, "disagree": 0}, "on_each_pair's_order": {"agree": 9, "disagree": 0, "too_close_to_tell": 1}, "mean_difference": -2.4, "mean_absolute_difference_as_percent_of_the_mean_size": 4.3, "mean_absolute_difference_in_changes_between_members_as_percent_of_their_mean_size": 6.8}}}, {"quantity": "the guest's mean stiffness against being moved alone, as a change in per cent from that of the atom that it replaces", "methods_and_checks": ["Each value is from VASP's force constants in that method, our T-matrix for one defect, and phono3py's Boltzmann equation, with our own sum over the three lowest branches. HSE06 and PBEsol take part of their force constants from r²SCAN, so the three aren't independent. Scattering by free carriers is left out, and for dopants that give them the measured added resistivity is typically four times r²SCAN's. For other impurities r²SCAN's is typically off by a factor of 1.6, either way. Both missed our pass mark of 1.5."], "members": [{"member": "P", "r²SCAN": -12.0, "HSE06": -9.0, "PBEsol": -11.0}, {"member": "Y", "note": "It's rough in r²SCAN and HSE06, for a reason that its own record gives. In r²SCAN the guest has moved 0.9 Å off the site of the Si that it replaces, so it isn't a plain substitution.", "r²SCAN": -36.0, "HSE06": -39.0}, {"member": "Sb", "r²SCAN": -8.0, "HSE06": -7.0, "PBEsol": -9.0}, {"member": "Er", "note": "It's rough in r²SCAN and HSE06, for a reason that its own record gives. In r²SCAN the guest has moved 0.8 Å off the site of the Si that it replaces, so it isn't a plain substitution.", "r²SCAN": -34.0, "HSE06": -37.0}, {"member": "Ta", "r²SCAN": 11.0, "HSE06": 5.0, "PBEsol": 13.0}, {"member": "Ir", "r²SCAN": 31.0, "HSE06": 25.0, "PBEsol": 36.0}, {"member": "Au", "note": "It's rough in r²SCAN, for a reason that its own record gives.", "r²SCAN": -33.0}, {"member": "Bi", "r²SCAN": -12.0, "HSE06": -12.0, "PBEsol": -13.0}], "agreement": {"margin": 2.0, "all methods": {"on_each_member's_sign": {"agree": 7, "disagree": 0}, "on_each_pair's_order": {"agree": 18, "disagree": 0, "too_close_to_tell": 3}}, "HSE06 against r²SCAN": {"on_each_member's_sign": {"agree": 7, "disagree": 0}, "on_each_pair's_order": {"agree": 18, "disagree": 0, "too_close_to_tell": 3}, "mean_difference": -2.0, "mean_absolute_difference_as_percent_of_the_mean_size": 15.3, "mean_absolute_difference_in_changes_between_members_as_percent_of_their_mean_size": 14.9}, "PBEsol against r²SCAN": {"on_each_member's_sign": {"agree": 5, "disagree": 0}, "on_each_pair's_order": {"agree": 8, "disagree": 0, "too_close_to_tell": 2}, "mean_difference": 1.2, "mean_absolute_difference_as_percent_of_the_mean_size": 13.5, "mean_absolute_difference_in_changes_between_members_as_percent_of_their_mean_size": 13.8}}}]}